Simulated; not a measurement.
{"series": "a molecule that takes the H off one passivated site (at H106, a dangling bond on As, backed by one Al, one Ga and one In) in a stack of Al₂O₃ on As-terminated In₀.₅Ga₀.₅As(001), by the molecule", "what_changes": "the molecule", "about": "These values are gathered from the members' own records, and the series may have further members that aren't given here. A pair of members is compared in the methods that have both. The methods disagree on it if two put it in opposite orders, each by more than any stated margin, and it's otherwise too close to tell if one is within that margin. Signs are counted likewise. A percentage is null where the mean size is within the margin. Agreement between methods doesn't show that they're right.", "quantities": [{"quantity": "the barrier from the start, in eV", "methods_and_checks": ["Plane-wave PAW DFT, with waves that fade out about a cutoff of 510 eV and end at 561, the one k-point (¼, ¼, ¼) and 0.01 eV of Gaussian smearing. A learned potential proposed each route, and r²SCAN and HSE06 each relaxed its ends and its elastic band, unless a member's note says otherwise. The other hybrids are single points on HSE06's path, and the other functionals on r²SCAN's. Each member has its own lowest route, so the partner atoms can differ, as well as what the series changes. A route has a start and an end. Each is this route's own local minimum, with the reactants or the products side by side, and their lowest form can lie well under it. Against 10 measured activation energies of H₂'s reaction with dangling bonds and of the H's loss, with zero-point terms, HSE06 was 0.35 eV off on average (16% of their size). That missed our marks, but beat predicting no change between like cases. The others' mean misses were: HISS 0.36 eV (17%), r²SCAN 0.39 eV (18%). At the Si and Ge of a channel, its barriers counted from H₂ in the gas were on average 0.33 eV too low (21%), and its energies to free an H atom 0.48 eV too high (18%). Some of the measured barriers count from H₂ dissolved in the oxide, which could move that first error by 0.1 eV (6%) either way. Those are all in Si, SiGe, SiC or SiO₂, and no other material's, passivant's or step's energy was checked. On Al₂O₃ on As-terminated In₀.₅Ga₀.₅As(001): Its faces' As was allowed to bond to the film's metal but not to O, which sets a large dipole. Seven As atoms there are threefold. In HSE06 the film's bands, and probably its defects' levels with them, lie 1.7 eV lower against the channel than on a cation-terminated (001) face, and the barrier for electrons is 1.1 eV in place of 2.8. Measured barriers are nearer the latter."], "members": [{"member": "H₂", "note": "In HSE06 and r²SCAN the program warned that an end may lie above its minimum, which would make the barrier from it too low. In HSE06 and r²SCAN the path passes a well of at least 0.71 eV, so it is more than one step, and only one of its tops was climbed. In r²SCAN the path dips at least 0.09 eV under its end on that side of the top, so the barrier from that dip is higher.", "HSE06": 0.85, "HISS": 1.05, "r²SCAN": 0.72, "r²SCAN+rVV10": 0.71, "RPBE": 0.57}, {"member": "H₂O", "note": "In HSE06 and r²SCAN the program warned that an end may lie above its minimum, which would make the barrier from it too low. In HSE06 and r²SCAN an atom over 5 Å away moves by over 0.4 Å between the ends, so the energies may include a change in the stack itself. In HSE06 the path passes a well of at least 0.36 eV, so it is more than one step, and only one of its tops was climbed. In HSE06 the path dips at least 0.36 eV under its end on that side of the top, so the barrier from that dip is higher. In r²SCAN the path passes a well of at least 1.49 eV, so it is more than one step, and only one of its tops was climbed. In r²SCAN the path dips at least 1.49 eV under its end on that side of the top, so the barrier from that dip is higher.", "HSE06": 1.74, "HISS": 1.85, "r²SCAN": 1.78, "r²SCAN+rVV10": 1.78, "RPBE": 1.47}], "agreement": {"margin": 0.05, "all methods": {"on_each_member's_sign": {"agree": 2, "disagree": 0}, "on_each_pair's_order": {"agree": 1, "disagree": 0}}, "HISS against HSE06": {"on_each_member's_sign": {"agree": 2, "disagree": 0}, "on_each_pair's_order": {"agree": 1, "disagree": 0}, "mean_difference": 0.155, "mean_absolute_difference_as_percent_of_the_mean_size": 12.0, "mean_absolute_difference_in_changes_between_members_as_percent_of_their_mean_size": 10.1}, "r²SCAN against HSE06": {"on_each_member's_sign": {"agree": 2, "disagree": 0}, "on_each_pair's_order": {"agree": 1, "disagree": 0}, "mean_difference": -0.045, "mean_absolute_difference_as_percent_of_the_mean_size": 6.6, "mean_absolute_difference_in_changes_between_members_as_percent_of_their_mean_size": 19.1}, "r²SCAN+rVV10 against HSE06": {"on_each_member's_sign": {"agree": 2, "disagree": 0}, "on_each_pair's_order": {"agree": 1, "disagree": 0}, "mean_difference": -0.05, "mean_absolute_difference_as_percent_of_the_mean_size": 6.9, "mean_absolute_difference_in_changes_between_members_as_percent_of_their_mean_size": 20.2}, "RPBE against HSE06": {"on_each_member's_sign": {"agree": 2, "disagree": 0}, "on_each_pair's_order": {"agree": 1, "disagree": 0}, "mean_difference": -0.275, "mean_absolute_difference_as_percent_of_the_mean_size": 21.2, "mean_absolute_difference_in_changes_between_members_as_percent_of_their_mean_size": 1.1}}}, {"quantity": "the reverse barrier, in eV", "methods_and_checks": ["Plane-wave PAW DFT, with waves that fade out about a cutoff of 510 eV and end at 561, the one k-point (¼, ¼, ¼) and 0.01 eV of Gaussian smearing. A learned potential proposed each route, and r²SCAN and HSE06 each relaxed its ends and its elastic band, unless a member's note says otherwise. The other hybrids are single points on HSE06's path, and the other functionals on r²SCAN's. Each member has its own lowest route, so the partner atoms can differ, as well as what the series changes. A route has a start and an end. Each is this route's own local minimum, with the reactants or the products side by side, and their lowest form can lie well under it. Against 10 measured activation energies of H₂'s reaction with dangling bonds and of the H's loss, with zero-point terms, HSE06 was 0.35 eV off on average (16% of their size). That missed our marks, but beat predicting no change between like cases. The others' mean misses were: HISS 0.36 eV (17%), r²SCAN 0.39 eV (18%). At the Si and Ge of a channel, its barriers counted from H₂ in the gas were on average 0.33 eV too low (21%), and its energies to free an H atom 0.48 eV too high (18%). Some of the measured barriers count from H₂ dissolved in the oxide, which could move that first error by 0.1 eV (6%) either way. Those are all in Si, SiGe, SiC or SiO₂, and no other material's, passivant's or step's energy was checked. On Al₂O₃ on As-terminated In₀.₅Ga₀.₅As(001): Its faces' As was allowed to bond to the film's metal but not to O, which sets a large dipole. Seven As atoms there are threefold. In HSE06 the film's bands, and probably its defects' levels with them, lie 1.7 eV lower against the channel than on a cation-terminated (001) face, and the barrier for electrons is 1.1 eV in place of 2.8. Measured barriers are nearer the latter."], "members": [{"member": "H₂", "note": "In HSE06 and r²SCAN the program warned that an end may lie above its minimum, which would make the barrier from it too low. In HSE06 and r²SCAN the path passes a well of at least 0.71 eV, so it is more than one step, and only one of its tops was climbed. In r²SCAN the path dips at least 0.09 eV under its end on that side of the top, so the barrier from that dip is higher.", "HSE06": 0.85, "HISS": 1.05, "r²SCAN": 0.72, "r²SCAN+rVV10": 0.71, "RPBE": 0.57}, {"member": "H₂O", "note": "In HSE06 and r²SCAN the program warned that an end may lie above its minimum, which would make the barrier from it too low. In HSE06 and r²SCAN an atom over 5 Å away moves by over 0.4 Å between the ends, so the energies may include a change in the stack itself. In HSE06 the path passes a well of at least 0.36 eV, so it is more than one step, and only one of its tops was climbed. In HSE06 the path dips at least 0.36 eV under its end on that side of the top, so the barrier from that dip is higher. In r²SCAN the path passes a well of at least 1.49 eV, so it is more than one step, and only one of its tops was climbed. In r²SCAN the path dips at least 1.49 eV under its end on that side of the top, so the barrier from that dip is higher.", "HSE06": 0.53, "HISS": 0.54, "r²SCAN": 0.6, "r²SCAN+rVV10": 0.61, "RPBE": 0.49}], "agreement": {"margin": 0.05, "all methods": {"on_each_member's_sign": {"agree": 2, "disagree": 0}, "on_each_pair's_order": {"agree": 1, "disagree": 0}}, "HISS against HSE06": {"on_each_member's_sign": {"agree": 2, "disagree": 0}, "on_each_pair's_order": {"agree": 1, "disagree": 0}, "mean_difference": 0.105, "mean_absolute_difference_as_percent_of_the_mean_size": 15.2, "mean_absolute_difference_in_changes_between_members_as_percent_of_their_mean_size": 59.4}, "r²SCAN against HSE06": {"on_each_member's_sign": {"agree": 2, "disagree": 0}, "on_each_pair's_order": {"agree": 1, "disagree": 0}, "mean_difference": -0.03, "mean_absolute_difference_as_percent_of_the_mean_size": 14.5, "mean_absolute_difference_in_changes_between_members_as_percent_of_their_mean_size": 62.5}, "r²SCAN+rVV10 against HSE06": {"on_each_member's_sign": {"agree": 2, "disagree": 0}, "on_each_pair's_order": {"agree": 1, "disagree": 0}, "mean_difference": -0.03, "mean_absolute_difference_as_percent_of_the_mean_size": 15.9, "mean_absolute_difference_in_changes_between_members_as_percent_of_their_mean_size": 68.8}, "RPBE against HSE06": {"on_each_member's_sign": {"agree": 2, "disagree": 0}, "on_each_pair's_order": {"agree": 1, "disagree": 0}, "mean_difference": -0.16, "mean_absolute_difference_as_percent_of_the_mean_size": 23.2, "mean_absolute_difference_in_changes_between_members_as_percent_of_their_mean_size": 75.0}}}, {"quantity": "the reaction energy, in eV", "methods_and_checks": ["Plane-wave PAW DFT, with waves that fade out about a cutoff of 510 eV and end at 561, the one k-point (¼, ¼, ¼) and 0.01 eV of Gaussian smearing. A learned potential proposed each route, and r²SCAN and HSE06 each relaxed its ends and its elastic band, unless a member's note says otherwise. The other hybrids are single points on HSE06's path, and the other functionals on r²SCAN's. Each member has its own lowest route, so the partner atoms can differ, as well as what the series changes. A route has a start and an end. Each is this route's own local minimum, with the reactants or the products side by side, and their lowest form can lie well under it. Against 10 measured activation energies of H₂'s reaction with dangling bonds and of the H's loss, with zero-point terms, HSE06 was 0.35 eV off on average (16% of their size). That missed our marks, but beat predicting no change between like cases. The others' mean misses were: HISS 0.36 eV (17%), r²SCAN 0.39 eV (18%). At the Si and Ge of a channel, its barriers counted from H₂ in the gas were on average 0.33 eV too low (21%), and its energies to free an H atom 0.48 eV too high (18%). Some of the measured barriers count from H₂ dissolved in the oxide, which could move that first error by 0.1 eV (6%) either way. Those are all in Si, SiGe, SiC or SiO₂, and no other material's, passivant's or step's energy was checked. On Al₂O₃ on As-terminated In₀.₅Ga₀.₅As(001): Its faces' As was allowed to bond to the film's metal but not to O, which sets a large dipole. Seven As atoms there are threefold. In HSE06 the film's bands, and probably its defects' levels with them, lie 1.7 eV lower against the channel than on a cation-terminated (001) face, and the barrier for electrons is 1.1 eV in place of 2.8. Measured barriers are nearer the latter."], "members": [{"member": "H₂", "note": "In HSE06 and r²SCAN the program warned that an end may lie above its minimum, which would make the barrier from it too low. In HSE06 and r²SCAN the path passes a well of at least 0.71 eV, so it is more than one step, and only one of its tops was climbed. In r²SCAN the path dips at least 0.09 eV under its end on that side of the top, so the barrier from that dip is higher.", "HSE06": 0.0, "HISS": 0.0, "r²SCAN": 0.0, "r²SCAN+rVV10": 0.0, "RPBE": 0.0}, {"member": "H₂O", "note": "In HSE06 and r²SCAN the program warned that an end may lie above its minimum, which would make the barrier from it too low. In HSE06 and r²SCAN an atom over 5 Å away moves by over 0.4 Å between the ends, so the energies may include a change in the stack itself. In HSE06 the path passes a well of at least 0.36 eV, so it is more than one step, and only one of its tops was climbed. In HSE06 the path dips at least 0.36 eV under its end on that side of the top, so the barrier from that dip is higher. In r²SCAN the path passes a well of at least 1.49 eV, so it is more than one step, and only one of its tops was climbed. In r²SCAN the path dips at least 1.49 eV under its end on that side of the top, so the barrier from that dip is higher.", "HSE06": 1.21, "HISS": 1.31, "r²SCAN": 1.18, "r²SCAN+rVV10": 1.17, "RPBE": 0.98}], "agreement": {"margin": 0.05, "all methods": {"on_each_member's_sign": {"agree": 1, "disagree": 0, "too_close_to_tell": 1}, "on_each_pair's_order": {"agree": 1, "disagree": 0}}, "HISS against HSE06": {"on_each_member's_sign": {"agree": 1, "disagree": 0, "too_close_to_tell": 1}, "on_each_pair's_order": {"agree": 1, "disagree": 0}, "mean_difference": 0.05, "mean_absolute_difference_as_percent_of_the_mean_size": 8.3, "mean_absolute_difference_in_changes_between_members_as_percent_of_their_mean_size": 8.3}, "r²SCAN against HSE06": {"on_each_member's_sign": {"agree": 1, "disagree": 0, "too_close_to_tell": 1}, "on_each_pair's_order": {"agree": 1, "disagree": 0}, "mean_difference": -0.015, "mean_absolute_difference_as_percent_of_the_mean_size": 2.5, "mean_absolute_difference_in_changes_between_members_as_percent_of_their_mean_size": 2.5}, "r²SCAN+rVV10 against HSE06": {"on_each_member's_sign": {"agree": 1, "disagree": 0, "too_close_to_tell": 1}, "on_each_pair's_order": {"agree": 1, "disagree": 0}, "mean_difference": -0.02, "mean_absolute_difference_as_percent_of_the_mean_size": 3.3, "mean_absolute_difference_in_changes_between_members_as_percent_of_their_mean_size": 3.3}, "RPBE against HSE06": {"on_each_member's_sign": {"agree": 1, "disagree": 0, "too_close_to_tell": 1}, "on_each_pair's_order": {"agree": 1, "disagree": 0}, "mean_difference": -0.115, "mean_absolute_difference_as_percent_of_the_mean_size": 19.0, "mean_absolute_difference_in_changes_between_members_as_percent_of_their_mean_size": 19.0}}}, {"quantity": "the top's height over the separated reactants, with the site neutral, any molecule in the gas and any carrier at the band edge of In₀.₅Ga₀.₅As, in eV", "methods_and_checks": ["Plane-wave PAW DFT, with waves that fade out about a cutoff of 510 eV and end at 561, the one k-point (¼, ¼, ¼) and 0.01 eV of Gaussian smearing. A learned potential proposed each route, and r²SCAN and HSE06 each relaxed its ends and its elastic band, unless a member's note says otherwise. The other hybrids are single points on HSE06's path, and the other functionals on r²SCAN's. Each member has its own lowest route, so the partner atoms can differ, as well as what the series changes. A route has a start and an end. Each is this route's own local minimum, with the reactants or the products side by side, and their lowest form can lie well under it. Against 10 measured activation energies of H₂'s reaction with dangling bonds and of the H's loss, with zero-point terms, HSE06 was 0.35 eV off on average (16% of their size). That missed our marks, but beat predicting no change between like cases. The others' mean misses were: HISS 0.36 eV (17%), r²SCAN 0.39 eV (18%). At the Si and Ge of a channel, its barriers counted from H₂ in the gas were on average 0.33 eV too low (21%), and its energies to free an H atom 0.48 eV too high (18%). Some of the measured barriers count from H₂ dissolved in the oxide, which could move that first error by 0.1 eV (6%) either way. Those are all in Si, SiGe, SiC or SiO₂, and no other material's, passivant's or step's energy was checked. On Al₂O₃ on As-terminated In₀.₅Ga₀.₅As(001): Its faces' As was allowed to bond to the film's metal but not to O, which sets a large dipole. Seven As atoms there are threefold. In HSE06 the film's bands, and probably its defects' levels with them, lie 1.7 eV lower against the channel than on a cation-terminated (001) face, and the barrier for electrons is 1.1 eV in place of 2.8. Measured barriers are nearer the latter."], "members": [{"member": "H₂", "note": "In HSE06 and r²SCAN the program warned that an end may lie above its minimum, which would make the barrier from it too low. In HSE06 and r²SCAN the path passes a well of at least 0.71 eV, so it is more than one step, and only one of its tops was climbed. In r²SCAN the path dips at least 0.09 eV under its end on that side of the top, so the barrier from that dip is higher.", "HSE06": 1.41, "HISS": 1.55, "r²SCAN": 1.24, "r²SCAN+rVV10": 1.14, "RPBE": 1.47}, {"member": "H₂O", "note": "In HSE06 and r²SCAN the program warned that an end may lie above its minimum, which would make the barrier from it too low. In HSE06 and r²SCAN an atom over 5 Å away moves by over 0.4 Å between the ends, so the energies may include a change in the stack itself. In HSE06 the path passes a well of at least 0.36 eV, so it is more than one step, and only one of its tops was climbed. In HSE06 the path dips at least 0.36 eV under its end on that side of the top, so the barrier from that dip is higher. In r²SCAN the path passes a well of at least 1.49 eV, so it is more than one step, and only one of its tops was climbed. In r²SCAN the path dips at least 1.49 eV under its end on that side of the top, so the barrier from that dip is higher.", "HSE06": 2.02, "HISS": 2.02, "r²SCAN": 1.82, "r²SCAN+rVV10": 1.61, "RPBE": 2.4}], "agreement": {"margin": 0.05, "all methods": {"on_each_member's_sign": {"agree": 2, "disagree": 0}, "on_each_pair's_order": {"agree": 1, "disagree": 0}}, "HISS against HSE06": {"on_each_member's_sign": {"agree": 2, "disagree": 0}, "on_each_pair's_order": {"agree": 1, "disagree": 0}, "mean_difference": 0.07, "mean_absolute_difference_as_percent_of_the_mean_size": 4.1, "mean_absolute_difference_in_changes_between_members_as_percent_of_their_mean_size": 23.0}, "r²SCAN against HSE06": {"on_each_member's_sign": {"agree": 2, "disagree": 0}, "on_each_pair's_order": {"agree": 1, "disagree": 0}, "mean_difference": -0.185, "mean_absolute_difference_as_percent_of_the_mean_size": 10.8, "mean_absolute_difference_in_changes_between_members_as_percent_of_their_mean_size": 4.9}, "r²SCAN+rVV10 against HSE06": {"on_each_member's_sign": {"agree": 2, "disagree": 0}, "on_each_pair's_order": {"agree": 1, "disagree": 0}, "mean_difference": -0.34, "mean_absolute_difference_as_percent_of_the_mean_size": 19.8, "mean_absolute_difference_in_changes_between_members_as_percent_of_their_mean_size": 23.0}, "RPBE against HSE06": {"on_each_member's_sign": {"agree": 2, "disagree": 0}, "on_each_pair's_order": {"agree": 1, "disagree": 0}, "mean_difference": 0.22, "mean_absolute_difference_as_percent_of_the_mean_size": 12.8, "mean_absolute_difference_in_changes_between_members_as_percent_of_their_mean_size": 52.5}}}]}